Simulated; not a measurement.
{"formula": "TiVInC", "space_group": "P-3m1", "property": "relaxed structure and formation energy", "method": {"name": "r²SCAN", "program": "dft", "known_error": "On magnetic metals in our tests, it missed measured formation enthalpies by 0.08 eV per atom and volumes by 2% on average. Its competing phases and elements may have used any of our builds. Put on one zero, their energies agreed within 0.13 meV per atom in nine of ten, but about one magnetic run in fifty ended in another state."}, "notes": ["A learned potential took the relaxation's first steps, and DFT finished it. No distortion of lower symmetry was looked for, except any that an order of spins or orbitals brings, so the crystal may be unstable against one.", "The hull is built from a list of measured and predicted phases of these elements, in the same method. Most of those were relaxed by a learned potential and then loosely by DFT, which in a few left the potential's cell as it was.", "In our tests the cohesive energies of 22 transition metals missed by 0.4 eV per atom on average, and a compound carries its elements' errors in proportion.", "The states at the Fermi level are averaged over about 0.1 eV.", "A label such as C1 counts that element's sites, in the structure's order.", "The formation energy is relative to ω-Ti (lower in r²SCAN than its usual form), bcc V, tetragonal In and graphite.", "Our list of phases has no other structure of this formula, so none was compared."], "caution": "Some of these results are doubtful; see the notes after them.", "structure": {"cell": {"a": 3.08, "c": 13.773}, "sites": [["Ti", "2d", "1/3", "2/3", 0.0818], ["V", "2d", "1/3", "2/3", 0.4268], ["In", "2d", "1/3", "2/3", 0.742], ["C", "1a", 0, 0, 0], ["C", "1b", 0, 0, 0.5]], "relaxed_in": "r²SCAN", "before_relaxation": {"source": "a calculated one, made by putting other elements into a structure from the Materials Project or the Crystallography Open Database and relaxing it with the learned potential PET-OMat", "space_group": "P-3m1", "cell": {"a": 3.096, "c": 13.844}, "sites": [["Ti", "2d", "1/3", "2/3", 0.0811], ["V", "2d", "1/3", "2/3", 0.4264], ["In", "2d", "1/3", "2/3", 0.7424], ["C", "1a", 0, 0, 0], ["C", "1b", 0, 0, 0.5]]}}, "values": {"formation_energy_eV_per_atom": -0.611, "energy_above_hull_meV_per_atom": 5, "cohesive_energy_eV_per_atom": 5.45, "band_gap_eV": 0.0, "states_at_fermi_level_per_eV_per_atom": 0.5, "unenhanced_sommerfeld_coefficient_mJ_per_K2_per_mol_of_atoms": 1.19, "density_g_per_cm3": 6.62, "volume_Å3_per_atom": 14.14, "magnetic_order": "antiferromagnetic", "kind_of_order_is_decided_in_this_method": false, "net_moment_μB_per_formula_unit": 0.0, "dimensions_of_bonding": 3, "is_polar": false, "nearest_neighbours_Å": {"V–C": 2.04, "Ti–C": 2.11, "V–In": 2.93}, "neighbours": {"Ti": "3 C at 2.11 Å, 9 Ti (3 at 2.87 and 6 at 3.08 Å) and 3 In at 3.01 Å", "V": "3 C at 2.04 Å, 9 V (3 at 2.69 and 6 at 3.08 Å) and 3 In at 2.93 Å", "In": "3 V at 2.93 Å, 3 Ti at 3.01 Å and 6 In at 3.08 Å [anticuboctahedron]", "C1": "6 Ti at 2.11 Å [CTi₆ octahedron, angles 86 to 94°]", "C2": "6 V at 2.04 Å [CV₆ octahedron, angles 82 to 98°]"}, "lowest_mixture_of_other_formulas": [{"formula": "Ti2InC", "space_group": "P6_3/mmc", "share_of_atoms": 0.5, "formation_energy_eV_per_atom": -0.794, "structure_is_from": "the Materials Project"}, {"formula": "V2InC", "space_group": "P6_3/mmc", "share_of_atoms": 0.5, "formation_energy_eV_per_atom": -0.438, "structure_is_from": "the Materials Project"}], "energy_above_that_mixture_meV_per_atom": 5}, "notes_on_the_results": {"notes": ["Through its 3 C, Ti shares edges with 3 Ti, and corners with 9 Ti (Ti–C–Ti 94 to 180°). Through its 3 C, V shares edges with 3 V, and corners with 9 V (V–C–V 98 to 180°). That count leaves out In.", "The magnetic order is undecided, since the lowest states are too close to rank with confidence. DFT often gives a metal weak moments that the real one lacks, so this one's may not be real."]}, "run_times": {"relaxation_and_ground_state": ["r²SCAN single point, 9 runs: from 4 s (8 atoms, 288 k-points, light settings) to 53 s (8 atoms, 972 k-points, spin-polarised) on 4 vCPUs, summing to 2.6 min.", "r²SCAN single point, 4 runs (16 atoms, 144 k-points, spin-polarised, light settings): 13 to 36 s each on 16 vCPUs, summing to 92 s.", "r²SCAN relaxation (8 atoms, 432 k-points, spin-polarised, 5 steps): 14 s on 4 vCPUs (AMD EPYC 9R45).", "r²SCAN single point with band energies (16 atoms, 486 k-points, bands at 102 k-points, spin-polarised): 49 s on 4 vCPUs (AMD EPYC).", "Together these used 39 vCPU-minutes."]}}